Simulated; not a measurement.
{"formula": "Y2PdCu3Al4", "space_group": "P-4m2", "property": "optical response and colour of a metal", "method": {"name": "r²SCAN", "program": "dft", "known_error": "In our tests on 21 metals, its reflectance near 633 nm missed the measured one by 4 percentage points in the median, but by 19 to 28 in copper, TiN and AuAl₂, and in an earlier test by 38 in VN."}, "notes": ["The spectrum is that of independent particles, without local fields or spin–orbit coupling. The free electrons' damping isn't calculated, but taken as 0.1 eV. The transitions between bands are smeared by 0.1 eV, and their lifetimes, which would smooth peaks and dips, are left out.", "A reflectance is a flat surface's at normal incidence, and the colour is that of its mirror reflection in daylight. They and ε are means over polarisations. The film is free-standing and has that mean ε, and the sunlight is AM1.5G. The sphere is far smaller than the wavelength, and a value for a range is a mean over photon energy.", "r²SCAN puts the filled d bands of Cu too high, so any transitions from them begin too low, in a true metal by some tenths of an eV.", "The lowest plasmon is taken as the first energy at which ε₁ rises through zero with an ε₂ under 2, or under 5 if that zero is sharp. The strongest peak of energy loss can lie far higher. Over 8 eV ε₁ often grazes zero, so the plasmon can be many eV wide, and another zero could have counted. Its energy hasn't been tested against measurement."], "structure": {"cell": {"a": 4.119, "c": 10.236}, "sites": [["Y", "2g", 0, 0.5, 0.2535], ["Pd", "1a", 0, 0, 0], ["Cu", "1b", 0.5, 0.5, 0], ["Cu", "2g", 0, 0.5, 0.6332], ["Al", "1c", 0.5, 0.5, 0.5], ["Al", "1d", 0, 0, 0.5], ["Al", "2g", 0, 0.5, 0.8676]], "relaxed_in": "r²SCAN", "starting_structure": "a calculated one from the Alexandria database"}, "values": {"unscreened_plasma_energy_of_free_electrons_eV": 5.57, "least_unscreened_plasma_energy_over_polarisations_eV": 4.71, "polarisation_of_plasmon_and_onset": "across c", "lowest_plasmon_eV": 14.09, "interband_onset_eV": null, "reflectance_percent": {"450 nm": 41, "550 nm": 54, "633 nm": 68, "650 nm": 69}, "permittivity_at_633_nm": {"ε1": -9.6, "ε2": 9.3}, "interband_ε2": {"0.5 eV": 69, "0.75 eV": 41, "1 eV": 28, "1.25 eV": 19, "1.5 eV": 17, "2 eV": 8.5, "3 eV": 8.3, "5 eV": 8.0}, "plasmonic_quality_−ε1/ε2_at_633_nm": 1.0, "colour_CIELAB": {"L*": 79, "a*": 9, "b*": 15, "C*": 18}, "sunlight_absorbed_by_an_opaque_piece_percent": 33, "daylight_through_a_10_nm_film_percent": 46, "width_of_hyperbolic_range_eV": 0.0, "absorption_of_a_small_sphere_in_water_um2_per_um3": {"400 to 700 nm": 28, "700 to 1350 nm": 4.4}, "mean_interband_ε2_from_800_to_2500_nm": 31}, "ground_state": {"method": "r²SCAN", "program": "dft", "energy_above_hull_meV_per_atom": 47, "magnetic_order": "none"}, "notes_on_the_results": {"notes": ["The free electrons' plasma energy is 5.57 eV (6.0 across c and 4.7 along c). The plasmon is given for light polarised across c, where the crystal conducts best. That polarisation's ε₁ first rises through zero at 3.16 eV, but with an ε₂ of 7.5 that is too damped to count as a plasmon. The lowest zero that is sharp, or has little loss, is the plasmon at 14.09 eV.", "Up to 8 eV, the mean ε₂ of the transitions between bands has a local peak of 11 at 4.0 eV. For light polarised across c, the ε₂ of the transitions between bands is already over 1 at 0.3 eV, the lowest energy that is looked at, so no onset is given. A clear window, in which it stays under 1 just above the plasmon, is looked for only where the plasmon lies under 5 eV.", "Between 0.5 and 5 eV, a small sphere of it in water absorbs with its most prominent peak at 2.32 eV, where its cross-section for each volume is 37 μm² per μm³ and ε is −2.9 + 5.7i for the polarisation that absorbs most. By 5 eV that cross-section has risen further, to 67. The sphere's plasmon needs ε₁ near −3.5 and a small ε₂.", "From 2.50 eV to 3.16 eV, ε₁ is negative for one polarisation and positive for another, and that is the widest of several such stretches. But to count as hyperbolic it has to be larger in size than ε₂ in both, and no such range is 0.05 eV wide. Within that stretch it comes nearest at 2.72 eV, where ε is −2.5 + 8.8i across c and 2.6 + 7.2i along c."]}, "run_times": {"this_property": ["r²SCAN single point with independent-particle optics (10 atoms, 384 k-points, 192-point k-mesh for the optics, 125 bands, k·p interpolation between the k-points): 1.8 min on 4 vCPUs (AMD EPYC)."]}}